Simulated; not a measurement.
{"formula": "Hf2TaFe", "space_group": "P4/mmm", "property": "orbital make-up of the electronic states", "method": {"name": "r²SCAN, with Löwdin's projections of the states", "program": "our DFT code", "known_error": "In our tests on 61 crystals, our DFT code and VASP agreed within 0.05 eV on a centre and 1 point on a share nine times in ten, but another choice of orbitals often changes a share by 10 to 60% of itself, and typically moves a centre by 0.1 eV, or by 0.3 for an early metal's d and 0.7 for a metal's p."}, "notes": ["Our DFT code projects the states on free atoms' orbitals, made orthogonal by Löwdin's method, and our own script averages over energy, so counts and shares are approximate.", "A shell's centre is the mean energy of the middle 80% of its filled states, over all its element's atoms, and its marks are the means around their 10% and 90% points. Its count includes its share of the bonds, so a formally empty shell has one too.", "Energies are from the Fermi level, and states are counted down to −12 eV, or −17 for Hf 5d and Ta 5d. A shell may have gaps between its marks, so its centre is a mean and needn't be a level. Weight in a distant band can pull a mark far out, and the centre too.", "Densities of states are of both spins, and are converged to about 5%, except beside narrow peaks and in dips. Those at the Fermi level are averaged over about 0.1 eV, so beside a steep edge they take in its tail.", "The rest of the states lies in shells that aren't named, such as most elements' outer s, or in no orbital, as between the atoms. Most metals' empty p shells aren't projected on, so their neighbours' counts and shares take in part of that weight.", "These states are calculated without spin–orbit coupling, which would split Hf 5d and Ta 5d.", "The remaining notes are on the crystal's structure and ground state.", "r²SCAN puts the magnetic metals Cr, Fe and Co too low in energy beside many of their compounds, so one that has been made can seem unstable, most of all where that element is among its competing phases.", "r²SCAN can give a metal moments that are too large, or that the real one lacks, and can choose the wrong order."], "structure": {"cell": {"a": 3.159, "c": 7.148}, "sites": [["Hf", "2g", 0, 0, 0.2835], ["Ta", "1c", 0.5, 0.5, 0], ["Fe", "1d", 0.5, 0.5, 0.5]], "relaxed_in": "r²SCAN", "starting_structure": "a calculated one from the Alexandria database"}, "values": {"filled_shells": {"Hf 5d": {"electrons_per_atom": 3.1, "centre_eV": -2.06, "lower_mark_eV": -3.9, "upper_mark_eV": -0.5}, "Ta 5d": {"electrons_per_atom": 4.0, "centre_eV": -1.66, "lower_mark_eV": -3.6, "upper_mark_eV": -0.4}, "Fe 3d": {"electrons_per_atom": 6.9, "centre_eV": -1.55, "lower_mark_eV": -3.0, "upper_mark_eV": -0.5}}, "states_at_the_fermi_level_per_eV_per_atom": 0.75, "mean_states_per_eV_per_atom_in_ranges_from_the_fermi_level": {"−1.5 to 0 eV": 1.47, "−0.3 to 0 eV": 0.89, "0 to 0.3 eV": 0.79, "0 to 1.5 eV": 0.78}, "shares_at_the_fermi_level_percent": {"Hf 5d": 39, "Ta 5d": 29, "Fe 3d": 16, "the rest": 16}, "states_at_the_fermi_level_per_eV_per_atom_of_its_element": {"Hf 5d": 0.58, "Ta 5d": 0.87, "Fe 3d": 0.49}}, "ground_state": {"method": "r²SCAN", "program": "our DFT code", "energy_above_hull_meV_per_atom": 119, "magnetic_order": "ferromagnetic"}, "notes_on_the_results": {"notes": ["Within 1.5 eV of the Fermi level the density of states, per eV and atom and averaged over about 0.1 eV, is highest (2.13) at −1.20 eV. It stays above half of that from −1.88 to −0.28 eV, which reaches beyond those 1.5 eV. Within 1.5 eV of the Fermi level it is lowest (0.59) at +0.85 eV."]}, "run_times": {"this_property": ["Our DFT code, r²SCAN single point with density of states (4 atoms, 605 k-points, 3,969-point k-mesh for the density of states, spin-polarised): 3.2 min on 4 vCPUs (Intel Xeon)."]}}